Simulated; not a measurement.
{"formula": "LaNb2Ru2", "space_group": "I4/mmm", "property": "Bader charges", "method": {"name": "r²SCAN, with Bader's analysis of the density", "program": "our DFT code", "known_error": "In our tests on over 100 crystals, our DFT code's and VASP's mean charges of an element differed by 0.01 e in the median, and by about 0.3 e at most, in perchlorates, where our DFT code's match a calculation with all the electrons."}, "notes": ["A Bader charge is not an oxidation state: in a salt it's usually smaller, and in an alloy it also counts how the atoms share the space.", "Our own script averages the atoms' charges, and gives any maximum of the density on a bond between two like atoms of a non-metal or metalloid to those atoms.", "Electrons between the atoms, as in an electride, count as an atom's unless the density has a maximum there."], "structure": {"cell": {"a": 4.423, "c": 10.657}, "sites": [["La", "2a", 0, 0, 0], ["Nb", "4d", 0, 0.5, 0.25], ["Ru", "4e", 0, 0, 0.3746]], "relaxed_in": "r²SCAN", "starting_structure": "a calculated one from the Open Quantum Materials Database"}, "values": {"mean_charges_e": {"La": 1.42, "Nb": 0.86, "Ru": -1.57}, "mean_basin_volumes_Å3": {"La": 22.3, "Nb": 16.4, "Ru": 24.5}}, "ground_state": {"method": "r²SCAN", "program": "our DFT code", "energy_above_hull_meV_per_atom": 59, "magnetic_order": "none"}, "run_times": {"this_property": ["Our DFT code, r²SCAN single point with Bader charges (5 atoms, 864 k-points): 18 s on 4 vCPUs (AMD EPYC)."]}}